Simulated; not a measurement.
{"material": "TiN(001) on Mg₂SiO₄(100) (olivine structure)", "family": "metal films on oxides and halides", "design": {"metal": "TiN(001)", "substrate": "Mg2SiO4(100)"}, "interface": "TiN(001) on Mg₂SiO₄(100) (olivine structure)", "metal_structure": "rock salt", "model": "A clean film on a clean face, at 0 K. It is strained to a common cell with at least six of its atoms to a layer, and never to a smaller one or a multiple of that, even where the two lattices match, so it usually meets the face at many different sites. The work of adhesion is the work to part them, or twice the metal's surface energy if that is less. The contact angle follows from it by the Young–Dupré equation.", "method": "r²SCAN+rVV10 with PAW at 450 eV, in the DFT code. The learned potential PET-MAD searched for the face's reconstruction and the film's placing, and DFT relaxed the lowest that it found, with the ceramic's lower half held and the film's outer layers rigid. There is no dipole correction. Each material's crystal and surface energy, and an insulator's band edges, were calculated once beforehand, and aren't among this design's timed runs.", "check_against_measurements": {"summary": "The work of adhesion was compared with published wetting, mostly read at second hand (Harding 1970, Ogino 1973, Li 1992, Gladkikh 2015, and others). Nearly all is of liquid drops, whose works were divided by 0.78, the median ratio of the liquids' measured tensions to the calculated surface energies. On 46 pairs, changes were 0.73 J/m² off, against 0.84 for predicting none, but changes of substrate alone were no better than predicting none, and Fe, Co and Ni on silica came out about 1 J/m² too low. So the least change is supported only for a change of metal. A single contact angle, fitted to all pairs, does better, at 0.60. Pairs that reacted in the laboratory were left out, though some are allowed here, such as Ti on MgO. The angle was not scored, and the height and the barrier are unchecked. Three pairs that were found later, on Y₂O₃ and BaTiO₃, were missed by 0.4 to 0.6 J/m², and leave those figures nearly as they are. Only 16 of the listed crystals were compared, so the rest are unchecked, as are films of Sb, Bi and compounds.", "properties": {"work of adhesion": {"bar": "missed, with an error in a change of 0.73 J/m² where at most 0.45 was allowed, and 73% of signs right where 80% were needed", "least_change_taken_as_resolved": "0.8 J/m²"}}, "failed": {"a work of adhesion's change between two substrates": "an error in a change of 0.68 J/m², against a bar of 0.45 and 0.60 for predicting no change"}}, "known_limit": "The work to part is the strained film's, while the metal's surface energy is the unstrained one. The contact angle, the cap on the work of adhesion and any interface energy therefore mix the two, and may be biased where the strain changes the film's area by over 5%, as it does in this cell. The size of that bias wasn't calculated.", "warnings": ["The film is perfectly ordered, and none of its elements is let gather at a face. Its contact angle is only formal."], "work_of_adhesion_J_per_m2": 1.32, "work_to_part_J_per_m2": 1.32, "work_to_part_before_sides_relax_J_per_m2": 1.71, "work_to_part_by_PET_MAD_J_per_m2": 0.93, "given_back_as_sides_relax_J_per_m2": {"film": 0.18, "ceramic": 0.2}, "contact_angle_degrees": 105, "metal_surface_energy_J_per_m2": 1.78, "ceramic_surface_energy_mean_of_both_faces_J_per_m2": 1.37, "first_layer_above_highest_ceramic_atom_angstrom": 2.1, "first_layer_to_nearest_ceramic_atom": {"N–Mg": {"least_angstrom": 2.05, "mean_angstrom": 3.14, "film_atoms": 6, "film_atoms_near_the_least": 2, "near_means_within_angstrom": 0.35}, "N–O": {"least_angstrom": 2.9, "mean_angstrom": 3.05, "film_atoms": 6, "film_atoms_near_the_least": 6, "near_means_within_angstrom": 0.35}, "N–Si": {"least_angstrom": 3.03, "mean_angstrom": 3.83, "film_atoms": 6, "film_atoms_near_the_least": 2, "near_means_within_angstrom": 0.35}, "Ti–Mg": {"least_angstrom": 2.76, "mean_angstrom": 2.99, "film_atoms": 6, "film_atoms_near_the_least": 2, "near_means_within_angstrom": 0.35}, "Ti–O": {"least_angstrom": 2.3, "mean_angstrom": 2.77, "film_atoms": 6, "film_atoms_near_the_least": 4, "near_means_within_angstrom": 0.35}, "Ti–Si": {"least_angstrom": 3.38, "mean_angstrom": 3.63, "film_atoms": 6, "film_atoms_near_the_least": 4, "near_means_within_angstrom": 0.35}}, "in_the_top_angstrom_of_a_cell_of_the_bare_face": "1 Mg, 2 O and 1 Si", "area_angstrom2": 56.5, "film_principal_strains": [0.0584, -0.0033], "angle_as_laid_between_film_shortest_in_plane_bond_and_face_shortest_repeat_degrees": 43.3, "k_mesh": [4, 3, 1], "electron_barrier_with_HSE06_edges_eV": 2.08, "ceramic_HSE06_gap_on_its_mesh_eV": 6.75, "barrier_range_over_the_middle_atoms_eV": 0.48, "barrier_definition": "The bulk's HSE06 conduction edge, lined up on the electrostatic potential at the slab's middle atoms, less the slab's r²SCAN+rVV10 Fermi level. The range is the span of those atoms' line-ups. That span is between single sites of a thin, relaxed slab, and isn't the mean's error. In 173 test designs the innermost atoms alone moved the mean by at most about 0.25 eV.", "bulk_HSE06_and_r2SCAN_edges_seconds_on_16_CPUs": 66, "crystals": ["Mg₂SiO₄ is indexed in Pnma, with a = 10.146 Å, b = 5.956 Å, c = 4.743 Å, as DFT relaxed it. It started from the Crystallography Open Database's entry 9014297, which PET-MAD relaxed first."], "structure_relaxed_by_PET_MAD": {"cell_angstrom": [[-5.956, 0.0, 0.0], [0.0, -9.486, 0.0], [0.0, 0.0, 28.348]], "elements": ["Mg", "Mg", "O", "O", "O", "O", "Si", "Si", "O", "O", "O", "O", "Mg", "Mg", "Mg", "Mg", "O", "O", "O", "O", "Si", "Si", "O", "O", "O", "O", "Mg", "Mg", "Mg", "Mg", "O", "O", "O", "O", "Si", "Si", "O", "O", "O", "O", "Mg", "Mg", "Mg", "Mg", "O", "O", "O", "O", "Si", "Si", "O", "O", "O", "O", "Mg", "Mg", "Ti", "Ti", "Ti", "Ti", "Ti", "Ti", "N", "N", "N", "N", "N", "N", "Ti", "Ti", "Ti", "Ti", "Ti", "Ti", "N", "N", "N", "N", "N", "N", "Ti", "Ti", "Ti", "Ti", "Ti", "Ti", "N", "N", "N", "N", "N", "N", "Ti", "Ti", "Ti", "Ti", "Ti", "Ti", "N", "N", "N", "N", "N", "N"], "positions_angstrom": [[-1.492, -2.17, 5.5], [-1.492, -6.914, 5.5], [-3.137, -1.334, 5.678], [-3.137, -6.077, 5.678], [-5.801, -1.334, 5.678], [-5.801, -6.078, 5.678], [-4.469, -1.987, 6.356], [-4.469, -6.73, 6.356], [-4.469, -3.578, 6.511], [-4.469, -8.321, 6.511], [-1.491, -3.488, 6.859], [-1.491, -8.232, 6.859], [-5.908, -4.72, 7.341], [-5.908, -9.463, 7.341], [-3.03, -4.72, 7.342], [-3.03, -9.463, 7.342], [-4.469, -1.28, 7.875], [-4.469, -6.024, 7.875], [-1.491, -1.132, 8.245], [-1.491, -5.875, 8.245], [-1.49, -2.739, 8.363], [-1.49, -7.482, 8.363], [-2.788, -3.445, 9.05], [-2.788, -8.188, 9.05], [-0.193, -3.444, 9.05], [-0.193, -8.188, 9.05], [-4.467, -2.413, 9.618], [-4.467, -7.156, 9.618], [-1.49, -0.016, 10.206], [-1.49, -4.816, 10.193], [-3.171, -1.031, 10.708], [-3.161, -5.851, 10.821], [-5.763, -1.03, 10.707], [-5.774, -5.851, 10.821], [-4.468, -0.343, 11.423], [-4.468, -5.13, 11.472], [-4.467, -3.519, 11.494], [-4.467, -8.232, 11.64], [-1.489, -3.735, 11.956], [-1.488, -8.368, 12.14], [-0.041, -2.381, 12.346], [-0.035, -7.08, 12.599], [-2.937, -2.381, 12.344], [-2.942, -7.081, 12.599], [-4.467, -1.194, 12.84], [-4.467, -5.798, 13.016], [-1.49, -1.289, 13.14], [-1.49, -5.9, 13.51], [-1.489, -4.282, 13.536], [-1.488, -9.25, 13.561], [-2.83, -3.541, 14.137], [-2.839, -8.743, 14.349], [-0.149, -3.54, 14.137], [-0.138, -8.745, 14.351], [-4.468, -4.476, 14.439], [-4.466, -9.805, 14.472], [-5.981, -5.953, 16.738], [-6.014, -2.773, 16.57], [-6.02, -8.974, 16.605], [-8.905, -5.953, 16.738], [-8.876, -2.772, 16.569], [-8.871, -8.972, 16.604], [-7.443, -4.371, 16.583], [-7.444, -1.166, 16.499], [-7.445, -7.436, 16.603], [-4.466, -4.386, 16.494], [-4.465, -1.131, 16.386], [-4.467, -7.452, 16.56], [-7.447, -7.53, 18.693], [-7.446, -4.276, 18.661], [-7.446, -1.174, 18.603], [-4.468, -7.529, 18.666], [-4.468, -4.286, 18.637], [-4.468, -1.162, 18.566], [-5.953, -5.908, 18.67], [-5.95, -2.733, 18.594], [-5.955, -9.08, 18.63], [-8.936, -5.907, 18.67], [-8.939, -2.733, 18.594], [-8.934, -9.08, 18.63], [-5.955, -5.906, 20.735], [-5.955, -2.744, 20.735], [-5.955, -9.068, 20.735], [-8.933, -5.906, 20.735], [-8.933, -2.744, 20.735], [-8.933, -9.068, 20.735], [-7.444, -4.325, 20.735], [-7.444, -1.162, 20.735], [-7.444, -7.487, 20.735], [-4.466, -4.325, 20.735], [-4.466, -1.162, 20.735], [-4.466, -7.487, 20.735], [-7.444, -7.487, 22.848], [-7.444, -4.324, 22.848], [-7.444, -1.162, 22.848], [-4.466, -7.487, 22.848], [-4.466, -4.324, 22.848], [-4.466, -1.162, 22.848], [-5.955, -5.906, 22.848], [-5.955, -2.744, 22.848], [-5.955, -9.068, 22.848], [-8.933, -5.906, 22.848], [-8.933, -2.744, 22.848], [-8.933, -9.068, 22.848]]}, "structure_relaxed_by_DFT": {"cell_angstrom": [[-5.956, 0.0, 0.0], [0.0, -9.486, 0.0], [0.0, 0.0, 28.348]], "elements": ["Mg", "Mg", "O", "O", "O", "O", "Si", "Si", "O", "O", "O", "O", "Mg", "Mg", "Mg", "Mg", "O", "O", "O", "O", "Si", "Si", "O", "O", "O", "O", "Mg", "Mg", "Mg", "Mg", "O", "O", "O", "O", "Si", "Si", "O", "O", "O", "O", "Mg", "Mg", "Mg", "Mg", "O", "O", "O", "O", "Si", "Si", "O", "O", "O", "O", "Mg", "Mg", "Ti", "Ti", "Ti", "Ti", "Ti", "Ti", "N", "N", "N", "N", "N", "N", "Ti", "Ti", "Ti", "Ti", "Ti", "Ti", "N", "N", "N", "N", "N", "N", "Ti", "Ti", "Ti", "Ti", "Ti", "Ti", "N", "N", "N", "N", "N", "N", "Ti", "Ti", "Ti", "Ti", "Ti", "Ti", "N", "N", "N", "N", "N", "N"], "positions_angstrom": [[-1.492, -2.17, 5.5], [-1.492, -6.914, 5.5], [-3.137, -1.334, 5.678], [-3.137, -6.077, 5.678], [-5.801, -1.334, 5.678], [-5.801, -6.078, 5.678], [-4.469, -1.987, 6.356], [-4.469, -6.73, 6.356], [-4.469, -3.578, 6.511], [-4.469, -8.321, 6.511], [-1.491, -3.488, 6.859], [-1.491, -8.232, 6.859], [-5.908, -4.72, 7.341], [-5.908, -9.463, 7.341], [-3.03, -4.72, 7.342], [-3.03, -9.463, 7.342], [-4.469, -1.28, 7.875], [-4.469, -6.024, 7.875], [-1.491, -1.132, 8.245], [-1.491, -5.875, 8.245], [-1.49, -2.739, 8.363], [-1.49, -7.482, 8.363], [-2.788, -3.445, 9.05], [-2.788, -8.188, 9.05], [-0.193, -3.444, 9.05], [-0.193, -8.188, 9.05], [-4.467, -2.413, 9.618], [-4.467, -7.156, 9.618], [-1.489, 0.004, 10.239], [-1.489, -4.819, 10.206], [-3.171, -1.039, 10.695], [-3.162, -5.861, 10.807], [-5.763, -1.039, 10.695], [-5.772, -5.861, 10.807], [-4.467, -0.356, 11.418], [-4.467, -5.143, 11.467], [-4.467, -3.531, 11.484], [-4.467, -8.243, 11.626], [-1.49, -3.744, 11.948], [-1.49, -8.361, 12.091], [-0.044, -2.389, 12.337], [-0.031, -7.097, 12.61], [-2.935, -2.39, 12.337], [-2.947, -7.096, 12.609], [-4.467, -1.209, 12.836], [-4.467, -5.801, 13.014], [-1.49, -1.285, 13.111], [-1.489, -5.905, 13.517], [-1.49, -4.285, 13.535], [-1.49, -9.24, 13.518], [-2.827, -3.535, 14.126], [-2.84, -8.722, 14.292], [-0.153, -3.535, 14.126], [-0.139, -8.721, 14.291], [-4.468, -4.458, 14.425], [-4.467, -9.788, 14.451], [-5.99, -5.953, 16.692], [-6.014, -2.767, 16.527], [-6.025, -8.968, 16.575], [-8.898, -5.953, 16.692], [-8.877, -2.766, 16.526], [-8.865, -8.967, 16.575], [-7.445, -4.369, 16.561], [-7.445, -1.16, 16.477], [-7.445, -7.431, 16.574], [-4.467, -4.378, 16.469], [-4.467, -1.127, 16.359], [-4.467, -7.452, 16.534], [-7.445, -7.529, 18.659], [-7.445, -4.263, 18.627], [-7.445, -1.165, 18.568], [-4.467, -7.529, 18.638], [-4.467, -4.273, 18.599], [-4.467, -1.16, 18.519], [-5.952, -5.9, 18.616], [-5.952, -2.722, 18.553], [-5.953, -9.078, 18.594], [-8.936, -5.9, 18.616], [-8.937, -2.722, 18.553], [-8.936, -9.078, 18.594], [-5.956, -5.9, 20.693], [-5.956, -2.738, 20.693], [-5.956, -9.062, 20.693], [-8.934, -5.9, 20.693], [-8.934, -2.738, 20.693], [-8.934, -9.062, 20.693], [-7.445, -4.319, 20.693], [-7.445, -1.157, 20.693], [-7.445, -7.481, 20.693], [-4.467, -4.319, 20.693], [-4.467, -1.157, 20.693], [-4.467, -7.481, 20.693], [-7.445, -7.481, 22.805], [-7.445, -4.319, 22.805], [-7.445, -1.157, 22.805], [-4.467, -7.481, 22.805], [-4.467, -4.319, 22.805], [-4.467, -1.157, 22.805], [-5.956, -5.9, 22.805], [-5.956, -2.738, 22.805], [-5.956, -9.062, 22.805], [-8.934, -5.9, 22.805], [-8.934, -2.738, 22.805], [-8.934, -9.062, 22.805]]}, "run_times": ["search of a film's placings with PET-MAD (104 atoms): 79 s on 16 vCPUs (AMD EPYC).", "r²SCAN+rVV10 relaxation of a slab, 5 runs (48 to 104 atoms): 29 to 174 s each on 16 vCPUs (AMD EPYC, Intel Xeon).", "r²SCAN+rVV10 levels of a slab (104 atoms): 55 s on 16 vCPUs (AMD EPYC)."]}